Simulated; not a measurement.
{"formula": "Rb3K5H8", "space_group": "R-3m", "property": "effective masses", "method": {"name": "r²SCAN without spin–orbit coupling or phonons, as the bare bands' conductivity masses, averaged over each edge's carriers at 300 K", "program": "The DFT code and BoltzTraP2 26.3.1", "known_error": "In our tests against HSE06 with spin–orbit coupling, r²SCAN's mean masses were 8% off for the electrons of 12 semiconductors and 13% off for the holes of nine, which were mostly too light."}, "notes": ["A carrier's mass is the harmonic mean over directions.", "The distance to the next band is the least at one k-point, among the states within 0.1 eV of the edge.", "A density-of-states mass gives the effective density of states at 300 K, and can lie under the conductivity mass where a band isn't parabolic.", "The remaining notes are on the crystal's structure and ground state.", "The gap in r²SCAN is typically 20 to 30% too narrow, by our tests."], "structure": {"cell": {"a": 8.19, "c": 20.078}, "sites": [["Rb", "9d", 0.5, 0, 0.5], ["K", "3a", 0, 0, 0], ["K", "3b", 0, 0, 0.5], ["K", "9e", 0.5, 0, 0], ["H", "6c", 0, 0, 0.2544], ["H", "18h", 0.1639, 0.8361, 0.5861]], "relaxed_in": "r²SCAN", "starting_structure": "a calculated one from the Alexandria database"}, "values": {"electron_mass_mₑ": 0.55, "electron_masses_by_direction_mₑ": {"in the ab plane": 0.54, "along c": 0.58}, "electron_density_of_states_mass_mₑ": 0.54, "effective_density_of_conduction_states_at_300_K_per_cm3": 1e+19, "conduction_bottom_at": "Γ", "distance_to_the_next_conduction_band_eV": 0.18, "hole_mass_mₑ": 1.9, "hole_masses_by_direction_mₑ": {"in the ab plane": 1.9, "along c": 1.8}, "hole_density_of_states_mass_mₑ": 1.6, "effective_density_of_valence_states_at_300_K_per_cm3": 5.1e+19, "valence_top_at": "Γ", "distance_to_the_next_valence_band_eV": 0.06}, "ground_state": {"method": "r²SCAN", "program": "dft", "energy_above_hull_meV_per_atom": 5, "magnetic_order": "none"}, "run_times": {"this_property": ["r²SCAN single point with band energies (16 atoms, 3×3×3 k-mesh, bands at 19 k-points): 17 s on 4 vCPUs (Intel Xeon).", "r²SCAN single point with band energies, 4 runs (16 atoms, 3×3×3 k-mesh): from 5 s (bands at 149 k-points) to 13 s (bands at 320 k-points) on 16 vCPUs (AMD EPYC), summing to 38 s.", "BoltzTraP2, band interpolation and Boltzmann transport (16 atoms, 10 bands, 261 irreducible k-points): 4 s on 4 vCPUs (Intel Xeon).", "Together these used 12 vCPU-minutes."]}}